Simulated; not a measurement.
{"film": "amorphous Ga–Sn–Zn oxide (Ga:Sn:Zn = 1:2:4)", "defect": "an oxygen vacancy", "method": "Plane-wave PAW DFT in our DFT code, at the one k-point (¼, ¼, ¼) and at the film's own fixed lattice. r²SCAN found the structures, with the middle of a smooth cutoff at 330 eV in the searches and then at 540 eV. HSE06, DD-PBE0 and HISS are single points at those structures, at 510 eV. DD-PBE0 has 1/ε∞ = 0.275 of exact exchange, by the film's calculated ε∞, and HISS is a double range-separated hybrid. An even number of electrons was relaxed without spin, and then tested for a lower magnetic state in r²SCAN, but in the hybrids only at saddles with a narrow gap. \"HSE06, relaxed\" is no single point, but has each structure converged again in HSE06. At each charge DFT relaxed starting structures about the site, and for a full shell that stayed there a learned potential proposed more. The lowest form at the site was taken, which needn't be the lowest in the cell. Where hops were searched, it then settled, step by step, into any lower minimum that it reaches with its electrons kept, either over less than 0.2 eV or, if that minimum is no hop away, by a way no higher than its lowest hop. Values are for the settled form unless they say otherwise. A vacancy lies at that O site of the perfect film which is left over when all O are matched to those by the least movement, so it can move while trapped electrons stay on some of the same metals. An ionised one often settles at another site, and its main level then includes that move. Annealing, which wasn't done, would let an ionised one find lower sites and the glass close up further about it, and so raise its levels. Where no other start held two electrons, some moved metals or an O by 1 to 3 Å to make room for them, and how fast such a form arises is unknown. A formation energy has the Fermi level at the conduction edge, counts O from ½O₂ and H from ½H₂ at rest, and has Kumagai and Oba's correction for a charge's images. A level (q/q′) is the Fermi level at which those charges tie. Levels are counted from the same method's conduction edge in the perfect cell, with its atoms at rest, so a negative one is in the gap and a positive one in the band. A hop moves an O or H by over 1.5 Å to another site, or changes what an H is bonded to. It keeps any trapped electrons at every minimum and saddle on its way, and in r²SCAN has a barrier back of at least 0.15 eV. Its barrier is r²SCAN's highest saddle over the start, with no zero-point energy or correction for images. Where it has several, those within 0.1 eV of that one were tested too, and some lower ones, as where its prefactor is large. Its rate adds the waiting time over any of them that lengthens the wait by a quarter or more in some method. An untested one may still be the slowest. A rate is along that one way, and counts no time in any minimum but the start. A hop's end may fall further. A single hop may be undone, so these aren't the activation energies of diffusion. Rates are from harmonic transition-state theory with quantum modes and no thermal expansion, times Skodje and Truhlar's tunnelling factor for a parabolic barrier. A prefactor is one saddle's rate divided by exp(−barrier/kT), so it includes the zero-point energy, which the barrier leaves out. Every method's rate has r²SCAN's prefactor, in which any other mode within 15 cm⁻¹ of zero counts as 15. A site that has no such form, as one that traps nothing, has no value. A hop is a site's lowest of its sort in r²SCAN, even where the defect would sooner ionise. A site has no value where none of that sort was converged, and may have none where its search suggests a lower one, so those that have one needn't be typical. Nor has it one in a method in which the hop is shallow, with a filled level at its start or a counted saddle over the conduction edge or within 0.3 eV of it. Two sites of a cell that give the same values, as where they lead to one form, count once. Each quantity is over the sites that have it in all the methods shown, and a method that lacks over a fifth of its sites isn't shown. Sites are grouped by the metals about the vacant site, the hydroxyl's O or the hydride, and for a level about the O that was taken out.", "film's_making": "The film is modelled by 6 cubic and periodic cells of 165 atoms, with no surface and no hydrogen of their own. They're fully oxidised (Ga at +3, Sn at +4, Zn at +2), so no cation dopes them, and they have no carriers. A learned potential cooled each from a melt, at 30 K/ps from 1,900 to 700 K, at no pressure. Its cations began mixed at random, and cells so small can't show whether they would separate. r²SCAN relaxed the cells to zero pressure, though a cube keeps a shear stress, mostly of 1 to 2 GPa, and aged them: it put a vacancy (neutral, and +2) or a proton at each O, or a hydride beside each metal atom, relaxed, undid that and relaxed again, and kept forms that were over 0.04 eV lower with no O–O or metal–metal bond. A wider search can still find lower ones. A sputtered or ALD film isn't made so, and its structure may differ.", "known_errors": {"levels": "A random sample of defects was repeated, across some tens of amorphous oxides of In or Sn with various other cations. At the same structures, 34 r²SCAN levels differed in VASP by 0.03 eV, and 70 formation energies by 0.05 (root mean squares; 2 and 4% of the gap). From each method's conduction edge, 136 levels lay on average 0.53 eV higher in r²SCAN than in the RPA with G₀W₀'s edge, and 0.38 higher in HSE06 (20 and 14% of G₀W₀'s gap). DD-PBE0's and HISS's differed from the RPA's by 2 and 4% of it (root mean squares), though their gaps are 19 and 23% wider. None of those was a one-electron level, or that of a hydroxyl's own search. The following tests are of the same methods in amorphous In–Ga–Zn oxides, and not in this film. At 34 sites r²SCAN's search was repeated with twice the effort and another seed. Of their 60 forms, 49 kept their energy within 0.05 eV. Seven came out lower, by up to 0.4 eV (about 30% of r²SCAN's gap), and four higher, by up to 0.75. Forms in five compositions were relaxed again in cells eight times as large, in r²SCAN at the lower cutoff and with no new search. Some bare vacancies then gave their electrons to the band, and fell by 0.4 to 1.5 eV (30% of r²SCAN's gap or more), so the small cell can hold forms that a film wouldn't. They were all three neutral ones whose filled level lay within 0.3 eV of the conduction edge, three of 13 from there to 0.7, and seven of nine at +1 within 0.6, but none of 13 deeper forms. With electrons kept at the defect, 39 levels moved by 0.05 eV (root mean square; 4% of that gap), and 81 formation energies by 0.06, but 20 others, in which more than five atoms move over 0.5 Å, by 0.18 (15%). Where the ionised vacancy barely stays at its site, how far it settles depends on the search. ", "hops": "A random sample of defects was repeated, across some tens of amorphous oxides of In or Sn with various other cations. At the same structures, 55 r²SCAN barriers differed in VASP by 0.04 eV (root mean square; 5% of their mean). Against the RPA at the same structures, 227 barriers differed by 14% of their mean in r²SCAN, 8% in HSE06, 7% in DD-PBE0 and 18% in HISS (root mean squares). On average r²SCAN's were 7% lower, and HISS's 7% higher. The following tests are of the same methods in amorphous In–Ga–Zn oxides, and not in this film. At 34 sites r²SCAN's search was repeated with twice the effort and another seed. Of their 50 lowest barriers, 37 stayed within 0.05 eV. The rest moved by a median of 24%, and three several-fold, mostly as the defect began in another form. At the full cutoff and with opposite finite differences, 12 hops' r²SCAN prefactors moved by 0.08 of a decade (root mean square; 20%), but the harmonic approximation itself wasn't tested. Converged again in cells eight times as large, in r²SCAN at the lower cutoff, 61 barriers moved by 0.10 eV (root mean square; 12% of their mean), and most where the defect rearranges the film widely. Nine more had saddles whose filled level lay over r²SCAN's conduction edge or within 0.3 eV of it, and at least four of those ionised. Even with their electrons kept at the defect, the nine fell by 25% on average (17% in HSE06 at those structures), and two by over 75%. "}, "lab_check": {"levels": "Nothing that this method gives for defects in this film has been checked against measurements. Against six measured amorphous oxides with Sn or Mg, HSE06's gaps were on average 31% too narrow, and HISS's and DD-PBE0's 12 and 15% off (root mean squares). What follows is of the same method in oxides of In, Ga and Zn alone. We found no measured thermodynamic level or formation energy of this defect in an amorphous film, so those and their trends with composition are unchecked. In crystalline ZnO, each method makes the vacancy deep, with no stable +1 charge, as is observed. Its filled level's depth there was 32% (1.0 eV) less than its absorption peak's energy in HSE06, which misses our bar of 0.8 eV, and 9 to 11% less in DD-PBE0 and HISS. With no bar set, 53 neutral vacancies' filled levels in amorphous InGaZnO₄ were compared with the mean optical depths of states in two sorts of transistor, which were put down to vacancies only by comparison with DFT. On average HSE06's were 17 and 31% too shallow, DD-PBE0's 36 and 13% too deep, and HISS's within 15%. HSE06's gap of amorphous InGaZnO₄ is 21% under measured ones, and DD-PBE0's and HISS's are 8 to 9% over.", "hops": "Nothing that this method gives for defects in this film has been checked against measurements. Against six measured amorphous oxides with Sn or Mg, HSE06's gaps were on average 31% too narrow, and HISS's and DD-PBE0's 12 and 15% off (root mean squares). What follows is of the same method in oxides of In, Ga and Zn alone. We found no measured barrier or rate that is known to be this defect's, so these values are unchecked. Models of films' anneals and transistors' drift that were built on like calculations have missed their tests against measurements."}, "density_g/cm³": 5.86, "sites": "12 in 6 cells, each chosen at random, apart from its cell's others", "of_which_are_in_a_lower_form_of_their_cell,_to_which_the_defect_led,_and_needn't_be_typical": 1, "mean_gap_eV": {"r²SCAN": 1.3, "HSE06": 2.43, "DD-PBE0": 3.38, "HISS": 3.34, "HSE06, relaxed": 2.5}, "sites_that_trap_no_further_electrons_in_r²SCAN,_which_alone_searched_them": 0, "other_sites_by_their_stable_charge_at_the_conduction_edge,_before_any_hop": {"r²SCAN": {"0": 6, "+2": 6}, "HSE06": {"0": 7, "+2": 5}, "DD-PBE0": {"0": 10, "+2": 2}, "HISS": {"0": 9, "+2": 3}, "HSE06, relaxed": {"0": 7, "+2": 5}}, "sites_whose_lowest_way_out_found_in_r²SCAN_is_to_ionise,_by_charge": {"0": 10}, "the level (+2/0) from the conduction edge, in eV": {"sites": 12, "mean": {"r²SCAN": 0.23, "HSE06": 0.02, "DD-PBE0": -0.37, "HISS": -0.28, "HSE06, relaxed": -0.02}, "standard_deviation": {"r²SCAN": 0.53, "HSE06": 0.55, "DD-PBE0": 0.55, "HISS": 0.58, "HSE06, relaxed": 0.54}, "least": {"r²SCAN": -0.39, "HSE06": -0.65, "DD-PBE0": -1.04, "HISS": -0.96, "HSE06, relaxed": -0.67}, "most": {"r²SCAN": 1.28, "HSE06": 1.13, "DD-PBE0": 0.75, "HISS": 0.92, "HSE06, relaxed": 1.08}, "HSE06's_mean_by_the_metals": {"GaSnZn2": "0.06 at 3 sites", "SnZn3": "-0.18 at 3 sites"}, "note": "At 1 of those 12 sites it rests on a form that is shallow in r²SCAN, with a filled level over the conduction edge or within 0.3 eV of it, and half or more of such forms ionised in a larger cell of an In–Ga–Zn oxide."}, "the level (+2/0) from the conduction edge once each charge has made the most downhill of its lowest few hops, if any, in eV": {"sites": 12, "mean": {"r²SCAN": 0.24, "HSE06": 0.03, "DD-PBE0": -0.36, "HISS": -0.3, "HSE06, relaxed": -0.01}, "standard_deviation": {"r²SCAN": 0.42, "HSE06": 0.43, "DD-PBE0": 0.43, "HISS": 0.44, "HSE06, relaxed": 0.42}, "least": {"r²SCAN": -0.33, "HSE06": -0.61, "DD-PBE0": -1.02, "HISS": -1.0, "HSE06, relaxed": -0.64}, "most": {"r²SCAN": 1.22, "HSE06": 1.02, "DD-PBE0": 0.62, "HISS": 0.66, "HSE06, relaxed": 0.97}, "HSE06's_mean_by_the_metals": {"GaSnZn2": "0.19 at 3 sites", "SnZn3": "-0.20 at 3 sites"}, "note": "At 1 of those 12 sites it rests on a form that is shallow in r²SCAN, with a filled level over the conduction edge or within 0.3 eV of it, and half or more of such forms ionised in a larger cell of an In–Ga–Zn oxide."}, "the level (+2/0) from the conduction edge with both charges at the chosen site, before any settling elsewhere, in eV": {"sites": 11, "mean": {"r²SCAN": 0.02, "HSE06": -0.19, "DD-PBE0": -0.59, "HISS": -0.51, "HSE06, relaxed": -0.24}, "standard_deviation": {"r²SCAN": 0.28, "HSE06": 0.3, "DD-PBE0": 0.3, "HISS": 0.31, "HSE06, relaxed": 0.29}, "least": {"r²SCAN": -0.39, "HSE06": -0.65, "DD-PBE0": -1.04, "HISS": -0.96, "HSE06, relaxed": -0.67}, "most": {"r²SCAN": 0.5, "HSE06": 0.32, "DD-PBE0": -0.06, "HISS": 0.04, "HSE06, relaxed": 0.28}, "HSE06's_mean_by_the_metals": {"GaSnZn2": "0.06 at 3 sites", "SnZn3": "-0.18 at 3 sites"}, "note": "At 1 of those 11 sites it rests on a form that is shallow in r²SCAN, with a filled level over the conduction edge or within 0.3 eV of it, and half or more of such forms ionised in a larger cell of an In–Ga–Zn oxide."}, "the formation energy at charge +2, in eV": {"sites": 12, "mean": {"r²SCAN": 3.11, "HSE06": 3.33, "DD-PBE0": 4.16, "HISS": 4.33, "HSE06, relaxed": 3.42}, "standard_deviation": {"r²SCAN": 0.84, "HSE06": 0.89, "DD-PBE0": 0.89, "HISS": 0.92, "HSE06, relaxed": 0.87}, "least": {"r²SCAN": 1.72, "HSE06": 1.88, "DD-PBE0": 2.7, "HISS": 2.71, "HSE06, relaxed": 2.03}, "most": {"r²SCAN": 4.48, "HSE06": 4.87, "DD-PBE0": 5.72, "HISS": 5.96, "HSE06, relaxed": 4.93}, "HSE06's_mean_by_the_metals": {"GaSnZn2": "3.06 at 4 sites", "SnZn3": "3.18 at 4 sites"}}, "the formation energy at charge 0, in eV": {"sites": 12, "mean": {"r²SCAN": 3.57, "HSE06": 3.37, "DD-PBE0": 3.43, "HISS": 3.77, "HSE06, relaxed": 3.38}, "standard_deviation": {"r²SCAN": 0.58, "HSE06": 0.64, "DD-PBE0": 0.66, "HISS": 0.74, "HSE06, relaxed": 0.64}, "least": {"r²SCAN": 2.58, "HSE06": 2.31, "DD-PBE0": 2.34, "HISS": 2.61, "HSE06, relaxed": 2.3}, "most": {"r²SCAN": 4.72, "HSE06": 4.62, "DD-PBE0": 4.69, "HISS": 5.15, "HSE06, relaxed": 4.62}, "HSE06's_mean_by_the_metals": {"GaSnZn2": "3.58 at 3 sites", "SnZn3": "3.09 at 3 sites"}, "note": "At 1 of those 12 sites it rests on a form that is shallow in r²SCAN, with a filled level over the conduction edge or within 0.3 eV of it, and half or more of such forms ionised in a larger cell of an In–Ga–Zn oxide."}, "the trapped electrons' Kohn–Sham level, where it's the highest filled one, at charge 0, from the conduction edge, in eV": {"sites": 10, "mean": {"r²SCAN": -0.7, "HSE06": -1.32, "DD-PBE0": -2.16, "HISS": -1.84, "HSE06, relaxed": -1.41}, "standard_deviation": {"r²SCAN": 0.26, "HSE06": 0.35, "DD-PBE0": 0.38, "HISS": 0.44, "HSE06, relaxed": 0.31}, "least": {"r²SCAN": -0.95, "HSE06": -1.65, "DD-PBE0": -2.51, "HISS": -2.29, "HSE06, relaxed": -1.74}, "most": {"r²SCAN": -0.24, "HSE06": -0.67, "DD-PBE0": -1.46, "HISS": -1.03, "HSE06, relaxed": -0.78}, "HSE06's_mean_by_the_metals": {"GaSnZn2": "-1.20 at 3 sites", "SnZn3": "-1.14 at 3 sites"}, "note": "It leaves out any site whose level is buried in the valence band in one of these methods, and so may be too shallow. At 1 of those 10 sites it rests on a form that is shallow in r²SCAN, with a filled level over the conduction edge or within 0.3 eV of it, and half or more of such forms ionised in a larger cell of an In–Ga–Zn oxide."}, "the barrier of the lowest hop found at charge +2 (the vacancy moves), in eV": {"sites": 12, "mean": {"r²SCAN": 0.64, "HSE06": 0.65, "DD-PBE0": 0.66, "HISS": 0.71, "HSE06, relaxed": 0.65}, "standard_deviation": {"r²SCAN": 0.36, "HSE06": 0.36, "DD-PBE0": 0.37, "HISS": 0.4, "HSE06, relaxed": 0.36}, "least": {"r²SCAN": 0.23, "HSE06": 0.26, "DD-PBE0": 0.29, "HISS": 0.3, "HSE06, relaxed": 0.26}, "most": {"r²SCAN": 1.43, "HSE06": 1.45, "DD-PBE0": 1.47, "HISS": 1.58, "HSE06, relaxed": 1.45}, "HSE06's_mean_by_the_metals": {"GaSnZn2": "0.79 at 4 sites", "SnZn3": "0.62 at 4 sites"}}, "log10 of the rate per second of the lowest hop found at charge +2 (the vacancy moves), at 100 °C": {"sites": 12, "mean": {"r²SCAN": 4.7, "HSE06": 4.5, "DD-PBE0": 4.3, "HISS": 3.6, "HSE06, relaxed": 4.5}, "standard_deviation": {"r²SCAN": 4.6, "HSE06": 4.6, "DD-PBE0": 4.7, "HISS": 5.0, "HSE06, relaxed": 4.6}}, "log10 of the rate per second of the lowest hop found at charge +2 (the vacancy moves), at 250 °C": {"sites": 12, "mean": {"r²SCAN": 7.1, "HSE06": 7.0, "DD-PBE0": 6.9, "HISS": 6.3, "HSE06, relaxed": 7.0}, "standard_deviation": {"r²SCAN": 3.3, "HSE06": 3.2, "DD-PBE0": 3.3, "HISS": 3.5, "HSE06, relaxed": 3.2}}, "log10 of the rate per second of the lowest hop found at charge +2 (the vacancy moves), at 400 °C": {"sites": 12, "mean": {"r²SCAN": 8.5, "HSE06": 8.4, "DD-PBE0": 8.3, "HISS": 7.9, "HSE06, relaxed": 8.4}, "standard_deviation": {"r²SCAN": 2.5, "HSE06": 2.5, "DD-PBE0": 2.5, "HISS": 2.7, "HSE06, relaxed": 2.5}}, "the barrier of the lowest hop found at charge 0 (the vacancy moves), in eV": {"sites": 8, "mean": {"DD-PBE0": 1.54}, "standard_deviation": {"DD-PBE0": 0.97}, "least": {"DD-PBE0": 0.55}, "most": {"DD-PBE0": 3.5}, "note": "In r²SCAN the defect would probably ionise first at 6 of them, and the hop is shallow at 7 of them, where a larger cell would probably lower its barrier."}, "log10 of the rate per second of the lowest hop found at charge 0 (the vacancy moves), at 100 °C": {"sites": 8, "mean": {"DD-PBE0": -6.6}, "standard_deviation": {"DD-PBE0": 12.2}}, "log10 of the rate per second of the lowest hop found at charge 0 (the vacancy moves), at 250 °C": {"sites": 8, "mean": {"DD-PBE0": -0.7}, "standard_deviation": {"DD-PBE0": 8.5}}, "log10 of the rate per second of the lowest hop found at charge 0 (the vacancy moves), at 400 °C": {"sites": 8, "mean": {"DD-PBE0": 2.6}, "standard_deviation": {"DD-PBE0": 6.5}}}